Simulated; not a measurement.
{"formula": "Y11Mg9Zn4", "space_group": "Cmmm", "property": "Bader charges", "method": {"name": "r²SCAN, with Bader's analysis of an all-electron density by linearised augmented plane waves (LAPW), on the structure that was relaxed by PAW", "program": "The DFT code, after a first analysis in the DFT code", "known_error": "LAPW is used since a first analysis by PAW showed a very flat density between the atoms. There a small change of the density can create, remove or multiply the electrons outside the atoms, and the DFT code warns that even a small error or strain can change an atom's charge by over 1 e. We give no figure for LAPW's own error, and these values are for one functional, one volume and one k-mesh, and for its default basis. A larger basis can still change or remove a faint maximum."}, "notes": ["Sites are numbered by element in the order of the structure's list, and are given only where an element's atoms differ by 0.05 e or more.", "A Bader charge is not an oxidation state: in a salt it's usually smaller, and in an alloy it also counts how the atoms share the space.", "Our own script averages the atoms' charges, and gives any maximum of the density on a bond between two like atoms of a non-metal or metalloid to those atoms.", "Electrons between the atoms, as in an electride, count as an atom's unless the density has a maximum there."], "caution": "The crystal's structure or ground state is in some doubt; see the notes after the results.", "values": {"mean_charges_e": {"Y": 1.19, "Mg": -0.35, "Zn": -2.47}, "charges_of_unlike_sites_e": {"Y1": 0.89, "Y2": 1.43, "Y3": 0.98, "Y4": 1.44, "Y5": 1.12, "Mg1": 1.09, "Mg2": -0.55, "Mg3": -0.51}, "mean_basin_volumes_Å3": {"Y": 21.7, "Mg": 25.9, "Zn": 37.5}}, "structure": {"cell": {"a": 14.802, "b": 22.305, "c": 3.769}, "sites": [["Y", "2a", 0, 0, 0], ["Y", "4g", 0.2954, 0, 0], ["Y", "4i", 0, 0.1599, 0], ["Y", "4i", 0, 0.3638, 0], ["Y", "8p", 0.2463, 0.1691, 0], ["Mg", "2c", 0.5, 0, 0.5], ["Mg", "8q", 0.1089, 0.2585, 0.5], ["Mg", "8q", 0.141, 0.0733, 0.5], ["Zn", "8q", 0.1448, 0.4036, 0.5]], "relaxed_in": "r²SCAN", "starting_structure": "a calculated one from the Alexandria database"}, "ground_state": {"method": "r²SCAN", "program": "dft", "energy_above_hull_meV_per_atom": 16, "magnetic_order": "ferromagnetic"}, "notes_on_the_results": {"notes": ["LAPW finds no maxima of the density that belong to no atom, but a small change of the density could create some.", "A run by PAW on the same build, with a cutoff of 700 eV, has no electrons outside the atoms, and the same charges within 0.02 e.", "The LAPW run was spin-polarised, and its cell of 24 atoms ended with an absolute magnetisation of 1.33 μB, for the first analysis's 1.29. Its warning lost_moment compares with the moments that it began with.", "The remaining notes are on the crystal's structure and ground state.", "DFT often gives a metal weak moments that the real one lacks, so this one's may not be real."]}, "run_times": {"this_property": ["r²SCAN single point with Bader charges (24 atoms, 168 k-points, spin-polarised): 1.9 min on 16 vCPUs (AMD EPYC).", "r²SCAN all-electron LAPW single point with Bader charges (24 atoms, 168 k-points, spin-polarised): 30 min on 4 vCPUs (Intel Xeon).", "r²SCAN single point with Bader charges (24 atoms, 168 k-points, spin-polarised, 700 eV cutoff): 18 min on 4 vCPUs (Intel Xeon).", "Together these used 3.7 vCPU-hours."]}}